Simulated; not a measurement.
{"subject": "Diffusion of Be along the coincidence interface of Cu(111) with bcc Ta(110)", "series": ["Solutes and the host's own atoms diffusing along the coincidence interface of Cu(111) with bcc Ta(110), in which the moving element changes", "Diffusion of Be along interfaces of Cu (fcc), in which the liner or cap changes"], "method": "Plane-wave PAW r²SCAN, at a cutoff of 450 eV, with no spin–orbit coupling, zero-point energy, tunnelling or entropy. The periodic cell has 138 sites and one defect, 8.8 Å from its images. Its size is fixed, as are the atoms at its second interface, 14.7 Å away through the Cu and 9.3 Å on the other side. The perfect crystal's cell has 108 sites, and meshes that are about as dense. A learned potential proposed the defect's forms and the hops between them, some of several atoms at once, from 4.5 Å into the Cu, where heights are negative, to 1.0 Å beyond the interface. The guest wasn't tried on the sites of the Ta or inside that, where it may lie lower. An optimiser of ours then relaxed on r²SCAN's forces the forms that might be lowest, and the forms and saddles of the lowest routes, aiming at 0.03 eV/Å, on 5 k-points and with a Gaussian smearing of 0.25 eV. Those runs had no spin. It passed by those of the host's hops that the potential, corrected by the case's DFT results, put about 0.3 eV or more under their route's top. Hops in which atoms pass from site to site in a ring round the cell were left out. Each relaxed hop was traced from end to end, in steps that move no atom by more than about 1 Å, so a short one may have no points but its ends and its top. No frequencies were calculated. Each energy is a single point on 31 k-points, with a search for lower electronic states, extrapolated from a smearing of 0.15 eV. There the program solves a few k-points and interpolates to the rest, and the search's trials take a coarser mesh. The other methods are such single points on r²SCAN's deciding structures, on 31 k-points, scaled to their own volume of Cu: PBEsol (360 eV, lengths × 0.9964) and RPBE (360 eV, lengths × 1.0269). Lengths, charges and moments are r²SCAN's. A route is a chain of hops that carries Be on without end, at least partly along the named direction, and its migration barrier is its highest point over that defect's lowest form. A guest and its vacancy or extra atom travel together, within about half the cell's width, so routes on which they part are left out. Each activation energy counts from the lowest state in its own cell, so where the interface binds the mover it can have a higher one than the crystal and still carry more. An activation energy adds the cost of forming that defect from the lowest state of Be in the same cell, with the host's atoms taken from or given to the perfect crystal.", "known_errors": "In random cases without a gap, a second search, twice as hard and on another potential, changed the easiest direction's value by 0.03 eV on average (2% of the mean value), and by over 0.1 eV in 4 of 32, and the other direction's by 0.02 eV on average (1% of the mean value), and by over 0.1 eV in 3 of 32. In tests, mostly of metals' grain boundaries, a new search in a cell of about twice the area changed the easiest direction's value by 0.15 eV on average (8% of the mean value), and by over 0.1 eV in 7 of 12, and the other direction's by 0.13 eV on average (6% of the mean value), and by over 0.1 eV in 3 of 11. One ordered boundary or interface at 0 K isn't a real one, which is more disordered and has many routes.", "lab_check": "This sort missed its lab check, of activation energies along wires' interfaces. Differences between liners or caps were off by 0.39 eV, or 128% of their measured size. Real liners and caps are often amorphous, and ours are crystals.", "clean_interface": {"method": "r²SCAN", "surface_cells_of_wire_and_partner": [14, 10], "angle_between_their_shortest_lattice_vectors_deg": 10.2, "wire_strain_percent": 0, "partner_principal_strains_percent": [3.1, -2.7], "wire_thickness_A": 14.7, "partner_thickness_A": 9.2, "wire_atoms_in_a_full_layer": 14, "wire_atoms_added_at_the_interface": 0, "wires_outer_layers": [{"atoms": 14, "spacing_from_the_partners_first_layer_A": 2.31}], "pairs_across_the_interface": {"Cu-Ta": {"shortest_A": 2.53, "within_3.62_A": {"pairs_per_nm2": 58.1, "mean_A": 2.99}}}, "work_of_separation_J_m2": 3.49, "work_of_parting_one_layer_within_the_wire_J_m2": 3.08, "found_by": "learned potentials' searches over translations and the number of the wire's atoms, with the lowest forms relaxed in r²SCAN. The orientation and termination were chosen, and the interface was kept sharp."}, "doubts": ["Some of these results are doubtful; see the notes after them."], "in_the_perfect_crystal": [{"defect": "Be on a site", "searched": {"PET-MAD": {"starts": 5, "forms": 1}, "r²SCAN": {"forms": 1}}, "forms": [{"form": "A", "Be": {"neighbours_A": {"Cu": [2.49, 2.49, 2.49, 2.49, 2.49, 2.49, 2.49, 2.49, 2.5, 2.5, 2.5, 2.5]}, "next_atom_beyond_those_A": 3.58, "Voronoi_volume_A3": 11.0, "from_the_nearest_Cu_site_A": 0.0, "Bader_charge_e": 1.26}, "over_the_lowest_form_eV": {"r²SCAN": 0.0}}], "lowest_form_over_the_lowest_state_of_Be_here_eV": {"r²SCAN": 0.0, "PBEsol": 0.0, "RPBE": 0.0}}, {"defect": "Be in place of Cu, with one Cu vacancy", "searched": {"PET-MAD": {"starts": 20, "forms": 4, "paths": 6}, "r²SCAN": {"forms": 4, "paths": 2}}, "forms": [{"form": "A", "Be": {"neighbours_A": {"Cu": [2.48, 2.48, 2.48, 2.48, 2.48, 2.48, 2.49, 2.49, 2.51, 2.51, 2.51, 2.51]}, "next_atom_beyond_those_A": 3.57, "Voronoi_volume_A3": 10.9, "from_the_nearest_Cu_site_A": 0.02, "Bader_charge_e": 1.27}, "emptiest_Cu_site_before_it_was_emptied": {"neighbours_A": {"Cu": [2.53, 2.53, 2.53, 2.53, 2.53, 2.53, 2.53, 2.53, 2.53, 2.53, 2.53, 2.53]}, "next_atom_beyond_those_A": 3.58, "Voronoi_volume_A3": 11.4}, "nearest_atom_to_that_site_now_A": 2.49, "Be_to_that_A": 3.55, "over_the_lowest_form_eV": {"r²SCAN": 0.0}}, {"form": "B", "Be": {"neighbours_A": {"Cu": [2.49, 2.49, 2.49, 2.49, 2.49, 2.49, 2.5, 2.5, 2.5, 2.5, 2.5, 2.52]}, "next_atom_beyond_those_A": 3.57, "Voronoi_volume_A3": 11.0, "from_the_nearest_Cu_site_A": 0.01}, "emptiest_Cu_site_before_it_was_emptied": {"neighbours_A": {"Cu": [2.53, 2.53, 2.53, 2.53, 2.53, 2.53, 2.53, 2.53, 2.53, 2.53, 2.53, 2.53]}, "next_atom_beyond_those_A": 3.58, "Voronoi_volume_A3": 11.4}, "nearest_atom_to_that_site_now_A": 2.49, "Be_to_that_A": 5.06, "over_the_lowest_form_eV": {"r²SCAN": 0.02}}, {"form": "C", "Be": {"neighbours_A": {"Cu": [2.45, 2.46, 2.46, 2.46, 2.46, 2.48, 2.48, 2.49, 2.49, 2.49, 2.49]}, "next_atom_beyond_those_A": 3.54, "Voronoi_volume_A3": 11.4, "from_the_nearest_Cu_site_A": 0.06}, "emptiest_Cu_site_before_it_was_emptied": {"neighbours_A": {"Cu": [2.53, 2.53, 2.53, 2.53, 2.53, 2.53, 2.53, 2.53, 2.53, 2.53, 2.53, 2.53]}, "next_atom_beyond_those_A": 3.58, "Voronoi_volume_A3": 11.4}, "nearest_atom_to_that_site_now_A": 2.45, "Be_to_that_A": 2.59, "over_the_lowest_form_eV": {"r²SCAN": 0.04}}], "lowest_form_over_the_lowest_state_of_Be_here_eV": {"r²SCAN": 1.15, "PBEsol": 1.24, "RPBE": 0.99}, "main_hops": [{"hop": 1, "between_forms": ["C", "C"], "atoms_that_move_A": [["Be", 2.64]], "Be_at_the_top": {"neighbours_A": {"Cu": [2.23, 2.23, 2.23, 2.23, 2.72, 2.72, 2.72, 2.72]}, "next_atom_beyond_those_A": 3.32, "Voronoi_volume_A3": 13.6, "Bader_charge_e": 1.48}, "top_over_its_two_ends_eV": {"r²SCAN": [0.61, 0.61]}, "top_over_the_lowest_form_eV": {"r²SCAN": 0.65}}, {"hop": 2, "between_forms": ["C", "C"], "atoms_that_move_A": [["Cu", 2.38]], "Cu_at_the_top": {"neighbours_A": {"Be": [2.24], "Cu": [2.31, 2.35, 2.42, 2.6, 2.61, 2.83, 2.83]}, "next_atom_beyond_those_A": 3.14, "Voronoi_volume_A3": 14.2, "Bader_charge_e": -0.2}, "top_over_its_two_ends_eV": {"r²SCAN": [0.61, 0.61]}, "top_over_the_lowest_form_eV": {"r²SCAN": 0.65}}], "lowest_route_in_any_direction": {"hops_in_a_repeat": 4, "repeat_A": 2.53, "highest_hop": 2, "migration_barrier_eV": {"r²SCAN": 0.65, "PBEsol": 0.65, "RPBE": 0.58}}}, {"defect": "Be as an interstitial, or on a site beside an interstitial Cu atom", "searched": {"PET-MAD": {"starts": 46, "forms": 3, "paths": 26}, "r²SCAN": {"forms": 2, "paths": 1}}, "forms": [{"form": "A", "Be": {"neighbours_A": {"Cu": [2.01, 2.01, 2.02, 2.02, 2.02, 2.03]}, "next_atom_beyond_those_A": 3.02, "Voronoi_volume_A3": 8.2, "from_the_nearest_Cu_site_A": 1.74, "Bader_charge_e": 1.42}, "over_the_lowest_form_eV": {"r²SCAN": 0.0}}, {"form": "B", "Be": {"neighbours_A": {"Cu": [1.99, 1.99, 2.0, 2.05, 2.06, 2.07]}, "next_atom_beyond_those_A": 2.79, "Voronoi_volume_A3": 8.2, "from_the_nearest_Cu_site_A": 1.64, "Bader_charge_e": 1.43}, "over_the_lowest_form_eV": {"r²SCAN": 0.0}}], "lowest_form_over_the_lowest_state_of_Be_here_eV": {"r²SCAN": 2.03, "PBEsol": 2.07, "RPBE": 1.68}, "main_hops": [{"hop": 1, "between_forms": ["B", "B"], "atoms_that_move_A": [["Be", 2.3]], "Be_at_the_top": {"neighbours_A": {"Cu": [1.89, 1.89, 2.2, 2.2, 2.2, 2.21]}, "next_atom_beyond_those_A": 2.77, "Voronoi_volume_A3": 8.8, "Bader_charge_e": 1.43}, "top_over_its_two_ends_eV": {"r²SCAN": [0.57, 0.57]}, "top_over_the_lowest_form_eV": {"r²SCAN": 0.57}}], "lowest_route_in_any_direction": {"hops_in_a_repeat": 1, "repeat_A": 2.53, "highest_hop": 1, "migration_barrier_eV": {"r²SCAN": 0.57, "PBEsol": 0.58, "RPBE": 0.51}}}], "at_the_interface": [{"defect": "Be on a site", "searched": {"PET-MAD": {"starts": 44, "forms": 28}, "r²SCAN": {"forms": 3}}, "forms": [{"form": "A", "Be": {"height_A": -1.58, "neighbours_A": {"Cu": [2.26, 2.27, 2.3, 2.34, 2.37, 2.45, 2.48, 2.51, 2.56], "Ta": [2.55]}, "next_atom_beyond_those_A": 3.32, "Voronoi_volume_A3": 10.7, "from_the_nearest_Cu_site_A": 0.22}, "over_the_lowest_form_eV": {"r²SCAN": 0.0}}], "lowest_form_over_the_lowest_state_of_Be_here_eV": {"r²SCAN": 0.0, "PBEsol": 0.0, "RPBE": 0.0}}, {"defect": "Be in place of Cu, with one Cu vacancy", "searched": {"PET-MAD": {"starts": 292, "forms": 208, "paths": 262}, "r²SCAN": {"forms": 12, "paths": 9, "further_tops_looked_at": 8}}, "forms": [{"form": "A", "Be": {"height_A": -1.55, "neighbours_A": {"Cu": [2.26, 2.27, 2.28, 2.29, 2.29, 2.39, 2.41, 2.48], "Ta": [2.54]}, "next_atom_beyond_those_A": 3.32, "Voronoi_volume_A3": 10.7, "from_the_nearest_Cu_site_A": 0.18}, "emptiest_Cu_site_before_it_was_emptied": {"height_A": -1.41, "neighbours_A": {"Cu": [2.41, 2.42, 2.43, 2.45, 2.46, 2.49, 2.5, 2.53, 2.62], "Ta": [2.53]}, "next_atom_beyond_those_A": 3.44, "Voronoi_volume_A3": 11.8}, "nearest_atom_to_that_site_now_A": 2.07, "Be_to_that_A": 2.58, "over_the_lowest_form_eV": {"r²SCAN": 0.0}}, {"form": "B", "Be": {"height_A": -1.52, "neighbours_A": {"Cu": [2.24, 2.27, 2.3, 2.31, 2.33, 2.35, 2.41, 2.49], "Ta": [2.54]}, "next_atom_beyond_those_A": 3.33, "Voronoi_volume_A3": 10.6, "from_the_nearest_Cu_site_A": 0.2, "Bader_charge_e": 1.25}, "emptiest_Cu_site_before_it_was_emptied": {"height_A": -1.41, "neighbours_A": {"Cu": [2.42, 2.44, 2.44, 2.45, 2.47, 2.48, 2.49, 2.5, 2.63], "Ta": [2.54]}, "next_atom_beyond_those_A": 3.35, "Voronoi_volume_A3": 11.9}, "nearest_atom_to_that_site_now_A": 2.19, "Be_to_that_A": 2.65, "over_the_lowest_form_eV": {"r²SCAN": 0.01}}, {"form": "C", "Be": {"height_A": -1.46, "neighbours_A": {"Cu": [2.26, 2.29, 2.31, 2.32, 2.32, 2.34, 2.43, 2.57], "Ta": [2.56]}, "next_atom_beyond_those_A": 3.38, "Voronoi_volume_A3": 11.0, "from_the_nearest_Cu_site_A": 0.39}, "emptiest_Cu_site_before_it_was_emptied": {"height_A": -1.41, "neighbours_A": {"Cu": [2.41, 2.42, 2.43, 2.45, 2.46, 2.49, 2.5, 2.53, 2.62], "Ta": [2.53]}, "next_atom_beyond_those_A": 3.44, "Voronoi_volume_A3": 11.8}, "nearest_atom_to_that_site_now_A": 2.05, "Be_to_that_A": 2.74, "over_the_lowest_form_eV": {"r²SCAN": 0.1}}, {"form": "D", "Be": {"height_A": -1.56, "neighbours_A": {"Cu": [2.26, 2.27, 2.27, 2.27, 2.28, 2.38, 2.43, 2.44], "Ta": [2.54]}, "next_atom_beyond_those_A": 3.31, "Voronoi_volume_A3": 10.5, "from_the_nearest_Cu_site_A": 0.33}, "emptiest_Cu_site_before_it_was_emptied": {"height_A": -1.23, "neighbours_A": {"Cu": [2.41, 2.45, 2.47, 2.48, 2.53, 2.53, 2.53, 2.54, 2.71], "Ta": [2.57]}, "next_atom_beyond_those_A": 3.13, "Voronoi_volume_A3": 12.4}, "nearest_atom_to_that_site_now_A": 1.91, "Be_to_that_A": 2.56, "over_the_lowest_form_eV": {"r²SCAN": 0.12}}, {"form": "E", "Be": {"height_A": -1.35, "neighbours_A": {"Cu": [2.28, 2.3, 2.34, 2.36, 2.39, 2.41, 2.42, 2.77, 2.82], "Ta": [2.76, 2.8]}, "next_atom_beyond_those_A": 3.44, "Voronoi_volume_A3": 11.4, "from_the_nearest_Cu_site_A": 0.25}, "emptiest_Cu_site_before_it_was_emptied": {"height_A": -1.41, "neighbours_A": {"Cu": [2.42, 2.44, 2.44, 2.45, 2.47, 2.48, 2.49, 2.5, 2.63], "Ta": [2.54]}, "next_atom_beyond_those_A": 3.35, "Voronoi_volume_A3": 11.9}, "nearest_atom_to_that_site_now_A": 2.09, "Be_to_that_A": 4.31, "over_the_lowest_form_eV": {"r²SCAN": 0.17}}, {"form": "F", "Be": {"height_A": -1.16, "neighbours_A": {"Cu": [2.21, 2.25, 2.26, 2.31, 2.31, 2.56, 2.62, 2.75], "Ta": [2.66, 2.89]}, "next_atom_beyond_those_A": 3.21, "Voronoi_volume_A3": 11.4, "from_the_nearest_Cu_site_A": 0.29, "Bader_charge_e": 1.23}, "emptiest_Cu_site_before_it_was_emptied": {"height_A": -1.2, "neighbours_A": {"Cu": [2.41, 2.41, 2.43, 2.5, 2.54, 2.56, 2.59, 2.6, 2.69], "Ta": [2.7, 2.79]}, "next_atom_beyond_those_A": 3.46, "Voronoi_volume_A3": 12.5}, "nearest_atom_to_that_site_now_A": 1.37, "Be_to_that_A": 2.83, "host_atoms_well_off_their_sites": 2, "over_the_lowest_form_eV": {"r²SCAN": 0.52}}], "lowest_form_over_the_lowest_state_of_Be_here_eV": {"r²SCAN": 0.47, "PBEsol": 0.55, "RPBE": 0.49}, "main_hops": [{"hop": 1, "between_forms": ["F", "E"], "atoms_that_move_A": [["Be", 2.77], ["Cu", 2.22], ["Cu", 1.19]], "Be_at_the_top": {"height_A": -1.6, "neighbours_A": {"Cu": [2.11, 2.13, 2.17, 2.23, 2.26, 2.32, 2.45], "Ta": [2.63]}, "next_atom_beyond_those_A": 2.99, "Voronoi_volume_A3": 10.3, "Bader_charge_e": 1.37}, "top_over_its_two_ends_eV": {"r²SCAN": [0.46, 0.82]}, "top_over_the_lowest_form_eV": {"r²SCAN": 0.99}}, {"hop": 2, "between_forms": ["D", "B"], "atoms_that_move_A": [["Cu", 2.44], ["Cu", 2.44], ["Cu", 1.84]], "Cu_at_the_top": {"height_A": -1.15, "neighbours_A": {"Be": [2.25], "Cu": [2.33, 2.43, 2.58, 2.62, 2.77], "Ta": [2.53]}, "next_atom_beyond_those_A": 2.91, "Voronoi_volume_A3": 14.3, "Bader_charge_e": -0.41}, "top_over_its_two_ends_eV": {"r²SCAN": [0.89, 1.01]}, "top_over_the_lowest_form_eV": {"r²SCAN": 1.01}}], "lowest_route_along_[-101]": {"highest_hop": 2, "migration_barrier_eV": {"r²SCAN": 1.01, "PBEsol": 1.0, "RPBE": 0.77}}, "lowest_route_along_[1-21]": {"highest_hop": 2, "migration_barrier_eV": {"r²SCAN": 1.01, "PBEsol": 1.0, "RPBE": 0.77}}}, {"defect": "Be as an interstitial, or on a site beside an interstitial Cu atom", "searched": {"PET-MAD": {"starts": 326, "forms": 92, "paths": 712}, "r²SCAN": {"forms": 22, "paths": 13, "further_tops_looked_at": 33}}, "forms": [{"form": "A", "Be": {"height_A": -0.16, "neighbours_A": {"Cu": [1.99, 2.02, 2.17, 2.39], "Ta": [2.3, 2.39]}, "next_atom_beyond_those_A": 2.55, "Voronoi_volume_A3": 10.0, "from_the_nearest_Cu_site_A": 1.4, "Bader_charge_e": 0.9}, "over_the_lowest_form_eV": {"r²SCAN": 0.0}}, {"form": "B", "Be": {"height_A": 0.06, "neighbours_A": {"Cu": [2.06, 2.07, 2.13], "Ta": [2.29, 2.3, 2.49, 2.59]}, "next_atom_beyond_those_A": 3.01, "Voronoi_volume_A3": 10.7, "from_the_nearest_Cu_site_A": 1.81, "Bader_charge_e": 0.83}, "over_the_lowest_form_eV": {"r²SCAN": 0.02}}, {"form": "C", "Be": {"height_A": 0.06, "neighbours_A": {"Cu": [2.07, 2.07, 2.12], "Ta": [2.28, 2.3, 2.49, 2.59]}, "next_atom_beyond_those_A": 3.01, "Voronoi_volume_A3": 10.7, "from_the_nearest_Cu_site_A": 1.81, "Bader_charge_e": 0.83}, "over_the_lowest_form_eV": {"r²SCAN": 0.02}}, {"form": "D", "Be": {"height_A": -0.23, "neighbours_A": {"Cu": [1.97, 2.02]}, "next_atom_beyond_those_A": 2.25, "Voronoi_volume_A3": 10.0, "from_the_nearest_Cu_site_A": 1.14, "Bader_charge_e": 0.92}, "host_atoms_well_off_their_sites": 1, "over_the_lowest_form_eV": {"r²SCAN": 0.06}}, {"form": "E", "Be": {"height_A": -0.01, "neighbours_A": {"Cu": [2.0, 2.07, 2.31, 2.62], "Ta": [2.29, 2.33, 2.54, 2.63]}, "next_atom_beyond_those_A": 3.31, "Voronoi_volume_A3": 10.8, "from_the_nearest_Cu_site_A": 1.37, "Bader_charge_e": 0.82}, "over_the_lowest_form_eV": {"r²SCAN": 0.08}}], "lowest_form_over_the_lowest_state_of_Be_here_eV": {"r²SCAN": 1.22, "PBEsol": 1.23, "RPBE": 0.73}, "main_hops": [{"hop": 1, "between_forms": ["E", "one that isn't listed"], "atoms_that_move_A": [["Be", 2.96]], "Be_at_the_top": {"height_A": -0.8, "neighbours_A": {"Cu": [2.01, 2.02, 2.06]}, "next_atom_beyond_those_A": 2.46, "Voronoi_volume_A3": 10.8, "Bader_charge_e": 1.14}, "top_over_the_lowest_form_eV": {"r²SCAN": 0.69}}, {"hop": 2, "between_forms": ["E", "C"], "atoms_that_move_A": [["Be", 2.83]], "Be_at_the_top": {"height_A": -0.64, "neighbours_A": {"Cu": [1.98, 2.05, 2.07]}, "next_atom_beyond_those_A": 2.4, "Voronoi_volume_A3": 10.7, "Bader_charge_e": 1.16}, "top_over_its_two_ends_eV": {"r²SCAN": [0.65, 0.7]}, "top_over_the_lowest_form_eV": {"r²SCAN": 0.72}}], "lowest_route_along_[-101]": {"hops_in_a_repeat": 5, "repeat_A": {"[-101]": 2.53, "[1-21]": 8.76}, "highest_hop": 2, "migration_barrier_eV": {"r²SCAN": 0.72, "PBEsol": 0.69, "RPBE": 0.69}}, "lowest_route_along_[1-21]": {"hops_in_a_repeat": 5, "repeat_A": {"[-101]": 2.53, "[1-21]": 8.76}, "highest_hop": 2, "migration_barrier_eV": {"r²SCAN": 0.72, "PBEsol": 0.69, "RPBE": 0.69}}}], "result": {"in the perfect crystal": {"carried_in_r²SCAN_by": "Be in place of Cu, with one Cu vacancy", "activation_energy_eV": {"r²SCAN": 1.79, "PBEsol": 1.89, "RPBE": 1.57}}, "along [-101]": {"carried_in_r²SCAN_by": "Be in place of Cu, with one Cu vacancy", "activation_energy_eV": {"r²SCAN": 1.49, "PBEsol": 1.55, "RPBE": 1.26}}, "along [1-21]": {"carried_in_r²SCAN_by": "Be in place of Cu, with one Cu vacancy", "activation_energy_eV": {"r²SCAN": 1.49, "PBEsol": 1.55, "RPBE": 1.26}}, "segregation_energy_eV_negative_if_bound": {"r²SCAN": -0.27, "PBEsol": -0.24, "RPBE": -0.21}, "easiest_top_over_the_lowest_state_in_the_perfect_crystal_eV": {"r²SCAN": 1.22, "PBEsol": 1.31, "RPBE": 1.05}, "easiest_direction_less_the_perfect_crystal_eV": {"r²SCAN": -0.31, "PBEsol": -0.34, "RPBE": -0.32}, "agreement": "The methods agree on the sign. In r²SCAN, PBEsol and RPBE the activation energy is lower along the interface. They span 0.03 eV, or 9% of the largest.", "with_the_segregation_energy_counted": {"about": "That difference plus the segregation energy is the change in the activation energy of the flux of Be, while it's dilute and in equilibrium with the perfect crystal. A strongly bound one soon fills its sites, and then gains less.", "easiest_direction_less_the_perfect_crystal_eV": {"r²SCAN": -0.58, "PBEsol": -0.58, "RPBE": -0.52}, "agreement": "The methods agree on the sign. In r²SCAN, PBEsol and RPBE that flux has a lower activation energy along the interface. They span 0.06 eV, or 10% of the largest."}, "log10_rates": {"about": "The common logarithm of (kT/h) exp(−E/kT), per second, with that activation energy as E. The prefactor is assumed, and entropies and correlation are left out, so it may be off by a few powers of ten.", "at_100_C": {"easiest direction": {"r²SCAN": -7.2, "PBEsol": -8.0, "RPBE": -4.1, "spread": 3.9}, "perfect crystal": {"r²SCAN": -11.3, "PBEsol": -12.6, "RPBE": -8.3, "spread": 4.3}}, "at_400_C": {"easiest direction": {"r²SCAN": 2.0, "PBEsol": 1.5, "RPBE": 3.7, "spread": 2.2}, "perfect crystal": {"r²SCAN": -0.3, "PBEsol": -1.0, "RPBE": 1.4, "spread": 2.4}}}}, "structures": {"of": "Be in place of Cu, with one Cu vacancy, at the interface, relaxed in r²SCAN", "cell_A": [[7.5846, 4.379, 0.0], [-2.5282, 8.7579, 0.0], [0.9129, 1.7468, 23.9855]], "interface_at_z_A": 11.99, "symbols": "Ta Ta Ta Ta Ta Ta Ta Ta Ta Ta Cu Cu Cu Cu Cu Cu Cu Cu Cu Cu Cu Cu Cu Cu Ta Ta Ta Ta Ta Ta Ta Ta Ta Ta Ta Ta Ta Ta Ta Ta Ta Ta Ta Ta Ta Ta Ta Ta Ta Ta Ta Ta Ta Ta Cu Cu Cu Cu Cu Cu Cu Cu Cu Cu Cu Cu Cu Cu Cu Cu Cu Cu Cu Cu Cu Cu Cu Cu Cu Cu Cu Cu Cu Cu Cu Cu Cu Cu Cu Cu Cu Cu Cu Cu Cu Cu Cu Cu Cu Cu Cu Cu Cu Cu Cu Cu Cu Cu Cu Cu Cu Cu Cu Cu Cu Cu Cu Cu Cu Cu Cu Cu Cu Cu Cu Cu Cu Cu Cu Cu Cu Cu Cu Cu Cu Cu Be", "lowest_form_A": [[3.62, 4.77, 20.0], [0.04, 10.9, 20.0], [2.33, 9.19, 20.1], [1.36, 6.51, 20.11], [0.34, 3.87, 20.05], [6.9, 5.65, 20.02], [3.34, 11.82, 20.03], [-0.98, 8.27, 20.04], [5.62, 10.02, 20.08], [4.63, 7.39, 20.05], [4.9, 8.84, 22.41], [6.29, 11.15, 22.4], [5.03, 13.2, 22.3], [6.22, 6.82, 22.32], [1.11, 6.77, 22.62], [0.08, 9.01, 22.3], [1.11, 2.26, 22.24], [7.39, 9.02, 22.46], [2.48, 8.84, 22.6], [1.38, 11.19, 22.22], [2.27, 4.45, 22.22], [3.82, 10.99, 22.42], [5.09, 4.63, 22.24], [3.55, 6.62, 22.31], [6.22, 7.89, 13.12], [5.32, 5.2, 12.97], [5.01, 12.18, 13.11], [3.93, 9.6, 13.2], [3.01, 6.94, 13.18], [1.89, 4.36, 13.13], [0.94, 1.7, 13.07], [1.61, 11.34, 12.89], [0.74, 8.67, 13.15], [-0.33, 6.09, 13.18], [0.3, 3.89, 15.42], [6.89, 5.64, 15.36], [-0.95, 8.27, 15.42], [5.6, 10.02, 15.47], [4.61, 7.39, 15.44], [3.61, 4.76, 15.36], [0.06, 10.9, 15.34], [3.32, 11.78, 15.36], [2.33, 9.15, 15.46], [1.34, 6.52, 15.47], [1.96, 4.34, 17.72], [0.95, 1.7, 17.7], [0.7, 8.71, 17.76], [-0.31, 6.08, 17.8], [6.25, 7.83, 17.75], [5.25, 5.2, 17.69], [1.69, 11.35, 17.7], [5.0, 12.22, 17.74], [3.97, 9.6, 17.79], [2.97, 6.96, 17.78], [5.33, 6.43, 0.52], [-1.01, 4.25, 0.6], [5.37, 10.85, 0.47], [6.6, 4.24, 0.41], [1.54, 4.22, 0.52], [0.26, 6.47, 0.62], [-0.96, 8.68, 0.39], [0.27, 2.05, 0.43], [2.82, 6.4, 0.57], [1.55, 8.66, 0.52], [2.82, 2.1, 0.35], [4.09, 8.61, 0.53], [2.82, 10.82, 0.43], [4.08, 4.26, 0.42], [6.64, 5.72, 2.53], [0.3, 3.52, 2.58], [-0.99, 5.72, 2.62], [5.37, 12.3, 2.51], [2.85, 3.54, 2.53], [1.55, 5.71, 2.62], [0.28, 7.93, 2.59], [1.59, 1.36, 2.49], [4.09, 5.71, 2.58], [2.81, 7.91, 2.6], [1.57, 10.12, 2.54], [5.33, 7.89, 2.61], [4.08, 10.1, 2.55], [5.37, 3.53, 2.51], [1.55, 7.19, 4.68], [2.83, 9.37, 4.66], [4.12, 2.81, 4.62], [2.84, 5.0, 4.64], [5.34, 9.36, 4.68], [4.11, 11.56, 4.61], [5.38, 5.0, 4.6], [4.08, 7.18, 4.66], [-0.97, 7.18, 4.66], [0.33, 0.62, 4.58], [6.63, 7.18, 4.62], [0.31, 9.39, 4.64], [1.6, 2.81, 4.61], [0.3, 4.99, 4.67], [2.82, 6.47, 6.74], [4.09, 8.64, 6.78], [2.85, 10.83, 6.72], [4.12, 4.29, 6.67], [6.64, 8.64, 6.73], [5.36, 10.81, 6.74], [6.65, 4.26, 6.64], [5.37, 6.48, 6.67], [0.31, 6.45, 6.76], [-0.95, 8.64, 6.71], [0.33, 2.08, 6.64], [1.57, 8.65, 6.76], [2.86, 2.09, 6.71], [1.59, 4.28, 6.7], [4.13, 5.78, 8.75], [5.41, 7.95, 8.82], [4.07, 10.09, 8.89], [2.84, 12.32, 8.72], [0.36, 3.53, 8.74], [-0.93, 5.73, 8.84], [5.34, 12.25, 8.77], [6.66, 5.72, 8.64], [1.61, 5.7, 8.86], [0.33, 7.92, 8.83], [1.55, 1.36, 8.74], [2.84, 7.9, 8.89], [1.58, 10.14, 8.86], [2.9, 3.57, 8.76], [6.78, 7.02, 10.76], [5.37, 9.52, 10.98], [1.77, 2.9, 10.82], [0.3, 4.85, 10.89], [-0.97, 7.26, 10.88], [5.18, 13.61, 10.81], [3.22, 4.96, 10.93], [1.51, 7.0, 10.99], [0.16, 9.47, 10.81], [4.34, 7.22, 10.95], [2.62, 9.22, 10.99], [3.61, 11.57, 10.95], [5.45, 5.06, 10.44]], "top_of_the_easiest_route_A": [[3.62, 4.77, 20.0], [0.04, 10.9, 20.0], [2.33, 9.19, 20.1], [1.36, 6.51, 20.11], [0.34, 3.87, 20.05], [6.9, 5.65, 20.02], [3.34, 11.82, 20.03], [-0.98, 8.27, 20.04], [5.62, 10.02, 20.08], [4.63, 7.39, 20.05], [4.9, 8.84, 22.41], [6.29, 11.15, 22.4], [5.03, 13.2, 22.3], [6.22, 6.82, 22.32], [1.11, 6.77, 22.62], [0.08, 9.01, 22.3], [1.11, 2.26, 22.24], [7.39, 9.02, 22.46], [2.48, 8.84, 22.6], [1.38, 11.19, 22.22], [2.27, 4.45, 22.22], [3.82, 10.99, 22.42], [5.09, 4.63, 22.24], [3.55, 6.62, 22.31], [6.22, 7.98, 13.17], [5.38, 5.36, 13.1], [5.06, 12.28, 13.14], [3.93, 9.66, 13.17], [3.01, 7.06, 13.23], [1.97, 4.52, 13.2], [0.97, 1.9, 12.98], [1.67, 11.42, 12.94], [0.69, 8.72, 13.07], [-0.32, 6.14, 13.17], [0.32, 3.97, 15.45], [6.94, 5.73, 15.38], [-0.93, 8.34, 15.41], [5.6, 10.1, 15.47], [4.62, 7.47, 15.47], [3.64, 4.84, 15.41], [0.06, 10.97, 15.33], [3.34, 11.85, 15.38], [2.32, 9.22, 15.44], [1.34, 6.6, 15.49], [1.98, 4.37, 17.74], [0.96, 1.74, 17.7], [0.7, 8.74, 17.75], [-0.31, 6.11, 17.81], [6.26, 7.87, 17.76], [5.26, 5.24, 17.71], [1.7, 11.37, 17.7], [5.0, 12.25, 17.73], [3.97, 9.64, 17.78], [2.97, 7.0, 17.79], [5.31, 6.38, 0.52], [-1.03, 4.2, 0.6], [5.35, 10.8, 0.47], [6.59, 4.2, 0.4], [1.52, 4.16, 0.5], [0.25, 6.42, 0.61], [-0.97, 8.63, 0.39], [0.25, 2.0, 0.42], [2.8, 6.34, 0.56], [1.53, 8.61, 0.51], [2.81, 2.05, 0.34], [4.08, 8.56, 0.52], [2.81, 10.78, 0.42], [4.06, 4.21, 0.41], [6.6, 5.63, 2.53], [0.26, 3.43, 2.58], [-1.02, 5.63, 2.62], [5.34, 12.22, 2.51], [2.81, 3.44, 2.51], [1.51, 5.61, 2.6], [0.25, 7.84, 2.58], [1.55, 1.27, 2.48], [4.06, 5.61, 2.57], [2.78, 7.81, 2.58], [1.54, 10.03, 2.52], [5.3, 7.8, 2.61], [4.06, 10.01, 2.54], [5.34, 3.45, 2.5], [1.5, 7.04, 4.65], [2.78, 9.24, 4.61], [4.07, 2.69, 4.57], [2.78, 4.86, 4.62], [5.29, 9.24, 4.68], [4.07, 11.44, 4.59], [5.34, 4.88, 4.59], [4.03, 7.05, 4.66], [-1.01, 7.05, 4.66], [0.29, 0.5, 4.59], [6.58, 7.06, 4.64], [0.27, 9.24, 4.59], [1.53, 2.68, 4.6], [0.24, 4.86, 4.68], [2.75, 6.28, 6.73], [4.02, 8.47, 6.76], [2.8, 10.66, 6.64], [4.07, 4.12, 6.62], [6.57, 8.48, 6.76], [5.3, 10.65, 6.75], [6.61, 4.11, 6.64], [5.3, 6.31, 6.69], [0.25, 6.28, 6.77], [-1.0, 8.46, 6.69], [0.25, 1.93, 6.68], [1.52, 8.45, 6.68], [2.79, 1.89, 6.6], [1.51, 4.1, 6.71], [4.01, 5.56, 8.73], [5.33, 7.76, 8.82], [4.0, 9.89, 8.86], [2.82, 12.1, 8.63], [0.3, 3.31, 8.85], [-0.97, 5.56, 8.88], [5.3, 12.09, 8.78], [6.52, 5.53, 8.72], [1.53, 5.46, 8.9], [0.29, 7.73, 8.85], [1.46, 1.14, 8.68], [2.76, 7.69, 8.86], [1.49, 9.86, 8.67], [2.85, 3.28, 8.59], [4.93, 4.6, 10.72], [6.52, 6.86, 10.83], [5.38, 9.36, 10.94], [3.89, 11.36, 10.92], [0.22, 4.58, 11.01], [-0.98, 7.28, 10.89], [5.13, 13.58, 10.8], [2.5, 3.74, 10.85], [1.5, 6.75, 11.04], [0.02, 9.88, 10.81], [4.12, 7.09, 10.9], [2.5, 9.11, 10.97], [1.74, 11.2, 10.38]]}, "notes_on_the_results": {"doubts": ["For Be in place of Cu, with one Cu vacancy, at the interface: its highest hop along [-101] moves 3 atoms at once, by 6.7 Å in all, in a cell only 8.8 Å wide, so its barrier may depend on that width.", "For Be in place of Cu, with one Cu vacancy, at the interface: its highest hop along [1-21] moves 3 atoms at once, by 6.7 Å in all, in a cell only 8.8 Å wide, so its barrier may depend on that width."]}, "run_times": ["search for forms and paths on the learned potential PET-MAD, 30 runs (107 to 139 atoms): 2 to 1,435 s each on 8 vCPUs (AMD EPYC, Intel Xeon).", "search for forms and paths on the learned potential PET-MAD, 2 runs (137 to 139 atoms): 3,496 to 7,264 s each on 16 vCPUs (AMD EPYC).", "force constants on the learned potential PET-MAD, from which DFT's optimiser starts, 21 runs (137 to 139 atoms): 36 to 210 s each on 8 vCPUs (AMD EPYC, Intel Xeon).", "r²SCAN relaxations of forms, paths and saddles in the DFT code, 29 runs (137 to 139 atoms): 12 to 401 s each on one H100.", "r²SCAN single point, with a search for lower electronic states, in the DFT code, 25 runs (107 to 139 atoms): 33 to 77 s each on one H100.", "PBEsol stresses of the perfect crystal, for its lattice, in the DFT code (1 atoms): 4 s on 16 vCPUs (AMD EPYC).", "PBEsol single point, with a search for lower electronic states, in the DFT code, 9 runs (137 to 139 atoms): 27 to 39 s each on one H100.", "RPBE stresses of the perfect crystal, for its lattice, in the DFT code (1 atoms): 5 s on 16 vCPUs (AMD EPYC).", "RPBE single point, with a search for lower electronic states, in the DFT code, 9 runs (137 to 139 atoms): 29 to 40 s each on one H100.", "r²SCAN single point, with a search for lower electronic states, in the DFT code (138 atoms): 64 s on one H200.", "PBEsol single point, with a search for lower electronic states, in the DFT code (138 atoms): 25 s on one H200.", "RPBE single point, with a search for lower electronic states, in the DFT code (138 atoms): 27 s on one H200.", "r²SCAN relaxations of forms, paths and saddles in the DFT code, 9 runs (107 to 109 atoms): 183 to 1,012 s each on 8 vCPUs (AMD EPYC 9755).", "PBEsol single point, with a search for lower electronic states, in the DFT code, 9 runs (107 to 109 atoms): 311 to 701 s each on 8 vCPUs (AMD EPYC, AMD EPYC 9755).", "RPBE single point, with a search for lower electronic states, in the DFT code, 9 runs (107 to 109 atoms): 339 to 714 s each on 8 vCPUs (AMD EPYC, AMD EPYC 9755).", "r²SCAN single point, with a search for lower electronic states, in the DFT code (108 atoms): 371 s on 16 vCPUs (AMD EPYC)."]}